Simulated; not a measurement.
{"formula": "Cu2InAlTe4", "space_group": "I-42m", "property": "point defect", "of": {"defect": "In on Cu's site"}, "method": {"name": "HSE06 supercell at one k-point, with the atoms held where r²SCAN+rVV10 left them after a search in PBEsol, and corrected for its size", "program": "VASP 6.6.1, with our DFT code for the band gap and the permittivities, and pydefect 0.10.1 for the correction"}, "notes": ["Charges from +2 to 0 were calculated, in a supercell of 48 atoms whose images lie 11.4 Å apart. There, at one mean-value k-point, away from Γ, VASP relaxed nine defect structures with PBEsol, and then, with r²SCAN+rVV10, the best at each charge that the defect held. A relaxation stops, often at its first step in the second functional, once it is predicted to gain under 4 meV more in the first or 8 meV in the second, and that gain is counted. One that runs out of steps may have up to 50 meV left. The size correction (after Kumagai and Oba) uses a static permittivity of 11.5 to 12.0 by axis.", "Only the nearest neighbours are listed, so longer bonds may be left out.", "A shallow level's depth isn't the hybrid's own, since the model takes its mass and permittivity from the study in r²SCAN.", "The remaining notes are on the crystal's structure and ground state.", "r²SCAN+rVV10 puts Cu's and Ag's filled d levels too high, so such a compound's gap is typically 0.6 to 1.1 eV too narrow, and can close.", "With spin–orbit coupling a gap in r²SCAN+rVV10 is usually too narrow, so it needn't be nearer the real one than the gap without."], "caution": "Some of these results are doubtful; see the notes after them.", "values": {"host_band_gap_eV": 1.19, "stable_charges": [2, 1, 0], "further_charges_may_be_stable": true, "transition_levels": [{"charges": "+2/+1", "above_valence_band_eV": 1.11, "below_conduction_band_eV": 0.08, "kind": "shallow donor"}, {"charges": "+1/0", "above_valence_band_eV": 1.17, "below_conduction_band_eV": 0.02, "kind": "shallow donor"}]}, "structure": {"cell": {"a": 6.1, "c": 12.197}, "sites": [["Cu", "4d", 0, 0.5, 0.25], ["In", "2a", 0, 0, 0], ["Al", "2b", 0, 0, 0.5], ["Te", "8i", 0.2372, 0.2372, 0.3638]], "relaxed_in": "r²SCAN+rVV10", "starting_structure": "a calculated one from the Alexandria database"}, "ground_state": {"method": "r²SCAN+rVV10", "program": "our DFT code", "energy_above_hull_meV_per_atom": 3, "magnetic_order": "none"}, "notes_on_the_results": {"notes": ["VASP then ran HSE06 on two of the defect's structures and on the perfect cell, with the atoms held. Those are the states that were stable in r²SCAN or might become so, and the hybrid hasn't tested any other charge. The valence-band top is the perfect cell's highest level, moved by r²SCAN's step from its k-point to the true top, and the gap of 1.2 eV is HSE06's by our DFT code. These values leave out spin–orbit coupling, which narrows the ground state's gap by 0.16 eV.", "As the Fermi level rises through the gap, the defect's charge goes from +2 to +1, then 0. (+2/+1) is shallow: no deeper state of its electron was found, and a hydrogen-like model with a calculated band mass of 0.21 free-electron masses binds it by roughly 0.082 eV. (+1/0) is shallow: no deeper state of its electron was found, and a hydrogen-like model with a calculated band mass of 0.21 free-electron masses binds it by roughly 0.021 eV. No negative state was found to be stable in the gap.", "Counting from the valence-band top, the study from r²SCAN+rVV10's energies, in the same gap, has (+2/+1) at 0.95 eV; (+1/0) not settled. That study's energy at a charge of +1 isn't plain r²SCAN's, whose self-interaction tends to spread a carrier. The trapped electron's energy is taken from its orbital, as calculated in the same structure without that carrier. Not all of that study's levels are settled.", "At a charge of +2, it has 4 Te at 2.78 Å, where Cu had 4 Te at 2.57 Å.", "No run was made at a negative charge, since the search stops where PBEsol shows no level of the defect's own for more electrons, so such a state isn't ruled out."], "on_the_method": {"known_error": "This sort of defect wasn't checked systematically, but donors' levels deeper than 0.1 eV were 0.3 eV from measured ones on average, and anion vacancies' 0.5 eV."}}, "run_times": {"this_property": ["Our DFT code, r²SCAN single point, 2 runs (8 atoms): 9 s (75 k-points) and 13 s (200 k-points) on 4 vCPUs (AMD EPYC).", "Our DFT code, r²SCAN single point with band energies, 3 runs (8 atoms): from 9 s (5×5×5 k-mesh, bands at 7 k-points) to 28 s (5×5×5 k-mesh, bands at 70 k-points) on 4 vCPUs, summing to 46 s.", "Our DFT code, HSE06 single point with band energies (8 atoms, 75 k-points, bands at 2 k-points): 67 s on 16 vCPUs (AMD EPYC).", "Our DFT code, r²SCAN DFPT Γ-point phonons, permittivity and Born charges with their ground state (8 atoms, 200 k-points, further k-points of its own for the field's response): 75 s on 16 vCPUs (AMD EPYC).", "pydefect, finite-size charge corrections, 12 runs: 2 to 3 s each on 4 vCPUs (AMD EPYC), summing to 30 s.", "Its runs, timed or not, include those on the perfect crystal, and the semilocal search for the defect's structures."]}}